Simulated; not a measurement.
{"material": "amorphous Zn₇₆In₂₄ oxide", "nominal_atomic_percent": {"In": 11.32, "O": 52.83, "Zn": 35.85}, "how_its_cells_were_made": "The learned potential PET-MAD-S 1.6 cooled 6 melts of about 102 atoms (starting temperature 2500 to 3000 K) at 57 to 170 K/ps, with its pressure corrected to DFT's, to 45% of their starting temperature, and then to 300 K in a few ps. VASP, in r²SCAN+rVV10 without spin, then relaxed each glass's atoms and volume at 0 K. Springs kept the hot anions from pairing. So fast a quench leaves more disorder than a real glass has, and the composition may really crystallise or unmix.", "cell": "Number 3 of 6. One cell's values scatter about the glass's.", "atoms_in_the_cell": {"In": 10, "O": 50, "Zn": 35}, "structure": {"method": "A learned potential's quench, last relaxed in r²SCAN+rVV10 by our DFT code.", "cubic_cell_side_angstrom": 10.55, "positions_angstrom": {"In": [[4.05, 6.56, 10.2], [0.69, 7.6, 5.38], [2.45, 2.03, 3.8], [5.46, 4.07, 7.72], [7.59, 2.83, 5.06], [0.37, 4.61, 3.89], [10.44, 9.95, 8.08], [0.01, 2.27, 6.57], [4.61, 9.69, 8.52], [6.25, 3.76, 0.33]], "O": [[1.19, 3.29, 2.39], [6.68, 1.48, 6.7], [0.58, 0.31, 10.12], [4.13, 9.96, 6.54], [4.42, 5.35, 6.44], [10.32, 5.95, 2.31], [5.82, 7.31, 0.48], [6.56, 9.66, 4.88], [1.36, 8.77, 6.93], [10.2, 6.32, 6.67], [1.42, 0.9, 7.32], [6.29, 4.33, 4.11], [9.29, 1.16, 8.15], [8.56, 8.29, 0.74], [9.53, 2.68, 0.66], [3.85, 0.68, 9.79], [7.08, 6.97, 6.05], [4.81, 2.6, 1.3], [9.15, 1.37, 5.26], [9.82, 8.59, 4.15], [6.55, 9.22, 8.79], [8.97, 4.43, 4.44], [3.53, 3.87, 3.67], [10.33, 3.68, 8.14], [2.89, 6.24, 1.47], [2.61, 8.67, 4.36], [8.05, 6.23, 8.81], [0.16, 8.29, 9.33], [5.66, 9.75, 1.84], [3.3, 8.53, 9.62], [1.37, 3.31, 5.33], [1.26, 0.44, 4.39], [2.37, 0.86, 1.8], [0.11, 5.63, 10.2], [7.55, 7.15, 3.18], [4.04, 2.62, 7.19], [9.67, 0.26, 2.1], [1.28, 8.7, 1.41], [7.03, 3.18, 9.09], [4.43, 1.26, 4.19], [4.86, 7.25, 3.91], [8.84, 9.1, 6.9], [4.93, 4.76, 9.67], [7.09, 0.78, 0.03], [7.08, 1.89, 3.11], [7.41, 4.19, 6.7], [7.71, 4.93, 1.17], [1.87, 2.89, 9.78], [2.58, 6.02, 8.78], [1.8, 6.0, 4.54]], "Zn": [[9.71, 4.56, 0.94], [2.24, 10.2, 5.93], [4.86, 1.26, 6.09], [0.47, 1.57, 1.48], [1.0, 6.84, 0.89], [1.88, 9.73, 2.93], [6.06, 0.24, 3.42], [2.69, 4.5, 2.09], [2.28, 9.95, 0.09], [7.92, 8.23, 4.82], [5.23, 2.95, 3.27], [8.53, 5.65, 6.02], [7.68, 5.24, 3.11], [10.12, 9.45, 0.54], [8.49, 4.28, 8.37], [1.34, 4.61, 9.03], [3.06, 2.22, 0.52], [7.42, 1.31, 8.69], [4.7, 8.84, 5.02], [5.23, 0.71, 0.71], [3.03, 7.0, 3.36], [10.4, 2.13, 9.53], [5.67, 5.92, 5.12], [7.5, 7.87, 7.73], [7.82, 0.01, 6.26], [9.96, 6.67, 8.6], [5.89, 7.81, 2.36], [2.96, 4.54, 5.58], [6.95, 9.29, 0.22], [9.89, 0.05, 4.0], [2.75, 1.88, 8.35], [8.2, 1.46, 1.54], [7.62, 6.63, 0.09], [9.29, 7.64, 2.47], [1.88, 7.71, 8.44]]}}, "density": {"method": "The volume that VASP's r²SCAN+rVV10 gave after the learned potential's quench.", "known_error": "It was 4% from the measured density (root mean square) in 45 oxide glasses and dense films.", "g_per_cm3": 5.99}, "thermal_conductivity": {"method": "Calculated by the harmonic theory of Allen and Feldman, in r²SCAN+rVV10 without spin, by our plane-wave PAW DFT code. That relaxed the cell's atoms again at its volume, to 0.003 eV/Å, and found its force constants by perturbation theory, at 500 eV and Γ. They were interpolated to 4×4×4 wavevectors, with the long-ranged forces of the Born charges. A mode's diffusivity sums its couplings to the others by the heat flux, and we gave that sum's delta function a Gaussian's standard deviation of 0.95 meV, which is four spacings of the lower half of the modes. The modes have Bose–Einstein statistics, and the structure is frozen at every temperature. Anharmonicity, the long free paths of sound waves, any electrons' heat and a film's interfaces are left out.", "known_error": "It usually reads low, and it failed its check on films. For about 55 bulk oxide glasses at room temperature, it gave a median 0.8 of the measured value, and 0.65 to 1.1 for eight in ten. About a quarter of those were measured as diffusivities, which we multiplied by our own heat capacities. For 19 oxide and nitride films the median was 0.8 too, but that range was 0.5 to 1.6, and it predicted the changes between one laboratory's films no better than assuming none. In–Zn and In–Ga–Zn oxides read 0.45 to 0.75, and no oxide of Hf or Zr could be checked. Other temperatures are nearly unchecked, and the cold values can be much lower still, as Si₃N₄'s was at 100 K.", "at_300_k_w_per_m_k": 0.8, "along_x_y_and_z_at_300_k_w_per_m_k": [0.743, 0.863, 0.794], "by_temperature_w_per_m_k": {"100 K": 0.482, "150 K": 0.615, "200 K": 0.702, "250 K": 0.761, "300 K": 0.8, "400 K": 0.847, "500 K": 0.872, "600 K": 0.886}}, "dielectric_response": {"method": "Perturbation theory in r²SCAN+rVV10 by our DFT code, on a shifted 2×2×2 mesh, with the ions' part from the harmonic modes at Γ. One soft mode can dominate that part in a cell.", "known_error": "These weren't themselves checked against measurements. In 356 oxide cells both constants were a median 2% above those of a method in VASP, whose static constant erred by about 25% against measured oxides. That one was 1.6 to 1.8 times too high for five of nine films with much La or Zr, and only 0.4 to 0.6 of the four highest measured constants, those of Nb₂O₅, SrTa₂O₆, LaLuO₃ and a bismuth borate.", "electronic_dielectric_constant": 4.61, "static_dielectric_constant": 14.0, "mean_born_charges_e": {"In": 3.15, "O": -2.1, "Zn": 2.11}}, "notes_on_the_results": {"remarks": ["1 of the 6 melts showed Bragg peaks at first, and ended amorphous only when cooled again, faster."]}, "run_times": ["r²SCAN+rVV10 relaxation, perturbation theory with a field and Allen–Feldman sums in our DFT code (95 atoms): 518 s on 16 vCPUs (AMD EPYC)."]}